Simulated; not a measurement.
{"formula": "LiPaTa2O8", "space_group": "C2/m", "property": "Bader charges", "method": {"name": "r²SCAN, with Bader's analysis of the density", "program": "our DFT code", "known_error": "In our tests on over 100 crystals, our DFT code's and VASP's mean charges of an element differed by 0.01 e in the median, and by about 0.3 e at most, in perchlorates, where our DFT code's match a calculation with all the electrons."}, "notes": ["Sites are numbered by element in the order of the structure's list, and are given only where an element's atoms differ by 0.05 e or more.", "A Bader charge is not an oxidation state: in a salt it's usually smaller, and in an alloy it also counts how the atoms share the space.", "Our own script averages the atoms' charges, and gives any maximum of the density on a bond between two like atoms of a non-metal or metalloid to those atoms.", "The values leave out spin–orbit coupling.", "The remaining notes are on the crystal's structure and ground state.", "Few compounds of Pa have been made, so a missing competing phase is likelier than usual.", "Where empty 5f levels set the gap, that in r²SCAN can be far narrower than a hybrid functional's, and we haven't tested it against measurement.", "With spin–orbit coupling a gap in r²SCAN is usually too narrow, so it needn't be nearer the real one than the gap without."], "values": {"mean_charges_e": {"Li": 0.92, "Pa": 3.03, "Ta": 3.02, "O": -1.25}, "charges_of_unlike_sites_e": {"O1": -1.32, "O2": -1.2, "O3": -1.24}, "mean_basin_volumes_Å3": {"Li": 3.3, "Pa": 15.5, "Ta": 9.2, "O": 14.4}}, "structure": {"cell": {"a": 7.185, "b": 6.817, "c": 6.222, "beta": 90.5}, "sites": [["Li", "2a", 0, 0, 0], ["Pa", "2c", 0, 0, 0.5], ["Ta", "4i", 0.4886, 0, 0.2377], ["O", "4i", 0.3194, 0, 0.4963], ["O", "4i", 0.3227, 0, 0.9961], ["O", "8j", 0.0022, 0.2122, 0.2514]], "relaxed_in": "r²SCAN", "starting_structure": "a calculated one from the Alexandria database"}, "ground_state": {"method": "r²SCAN", "program": "our DFT code", "energy_above_hull_meV_per_atom": 83, "magnetic_order": "none"}, "run_times": {"this_property": ["Our DFT code, r²SCAN single point with Bader charges (12 atoms, 256 k-points): 39 s on 4 vCPUs (Intel Xeon)."]}}